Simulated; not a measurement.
{"formula": "MnFe2Ti3(PO4)6", "space_group": "P1", "property": "refractive index and optical absorption", "method": {"name": "r²SCAN+U by independent particles, moved to HSE06's gap, without excitons, local fields, phonons or spin–orbit coupling", "program": "dft", "known_error": "We have no test on magnets, and in our tests on 54 other crystals with direct gaps over 1.2 eV, it missed the refractive index measured below the gap by 3% on average."}, "notes": ["In a magnet one shift for all transitions is crude, and those within an ion's own shell, which colour many such crystals, are missing.", "The onsets share the error of HSE06's gap. In our tests on 44 magnetic insulators of 3d metals, HSE06 missed the measured gap, mostly an edge of absorption, by 0.7 eV on average, and was usually too wide.", "The remaining notes are on the crystal's structure and ground state.", "In our tests on oxides, the gap in r²SCAN with a U missed measured ones by 0.5 eV on average, and was about as often too wide as too narrow.", "r²SCAN+U can choose the wrong magnetic order, or give one to a crystal that really has none.", "With a U, an order of the d orbitals can distort a crystal far more than it really does."], "caution": "Some of these results are doubtful; see the notes after them.", "structure": {"cell": {"a": 8.443, "b": 8.518, "c": 8.519, "alpha": 60.83, "beta": 61.1, "gamma": 61.12}, "sites": [["Mn", "1a", 0, 0, 0], ["Fe", "1a", 0.1384, 0.1439, 0.1405], ["Fe", "1a", 0.6404, 0.6451, 0.6419], ["Ti", "1a", 0.2844, 0.289, 0.2864], ["Ti", "1a", 0.4973, 0.4993, 0.4972], ["Ti", "1a", 0.7876, 0.7932, 0.7908], ["P", "1a", 0.0966, 0.6831, 0.4006], ["P", "1a", 0.1943, 0.599, 0.8956], ["P", "1a", 0.3988, 0.1008, 0.6829], ["P", "1a", 0.5935, 0.8995, 0.1921], ["P", "1a", 0.6822, 0.4027, 0.0994], ["P", "1a", 0.8958, 0.195, 0.5958], ["O", "1a", 0.025, 0.6533, 0.8319], ["O", "1a", 0.0574, 0.2008, 0.4011], ["O", "1a", 0.1035, 0.8714, 0.2445], ["O", "1a", 0.1401, 0.5227, 0.334], ["O", "1a", 0.1754, 0.7481, 0.9524], ["O", "1a", 0.1972, 0.4049, 0.0576], ["O", "1a", 0.2433, 0.1036, 0.8718], ["O", "1a", 0.2477, 0.6152, 0.4907], ["O", "1a", 0.3337, 0.1437, 0.5209], ["O", "1a", 0.3907, 0.5661, 0.7348], ["O", "1a", 0.3976, 0.0605, 0.1962], ["O", "1a", 0.4862, 0.2529, 0.617], ["O", "1a", 0.5224, 0.3344, 0.1408], ["O", "1a", 0.5569, 0.9038, 0.7017], ["O", "1a", 0.5609, 0.7373, 0.3855], ["O", "1a", 0.6137, 0.489, 0.2516], ["O", "1a", 0.6483, 0.8374, 0.0233], ["O", "1a", 0.699, 0.5615, 0.9033], ["O", "1a", 0.7359, 0.3904, 0.5604], ["O", "1a", 0.7436, 0.9576, 0.1726], ["O", "1a", 0.8327, 0.0269, 0.6479], ["O", "1a", 0.8733, 0.2483, 0.1042], ["O", "1a", 0.8975, 0.7007, 0.5571], ["O", "1a", 0.9532, 0.173, 0.7465]], "relaxed_in": "r²SCAN+U (U = 1.7 eV on Mn, 2.5 eV on Fe and 1.4 eV on Ti)", "starting_structure": "a calculated one from the Materials Project"}, "values": {"refractive_index_at_long_wavelengths": 1.84, "electronic_permittivity": 3.37, "refractive_index_at_589_nm": 1.91, "refractive_index_at_589_nm_by_polarisation": {"at 60° from b": 1.89, "at 54° from c": 1.91, "at 28° from a": 1.94}, "birefringence_at_long_wavelengths": 0.033, "birefringence_at_589_nm": 0.043, "abbe_number": null, "onset_of_direct_absorption_at_1_per_μm_eV": 2.46, "onset_above_band_gap_eV": 0.31, "onset_of_direct_absorption_at_10_per_μm_eV": 4.41, "direct_absorption_at_589_nm_per_μm": 0, "efficiency_of_an_ideal_solar_cell_0.5_μm_thick_by_direct_absorption_percent": 9.6}, "ground_state": {"method": "r²SCAN+U", "program": "dft", "energy_above_hull_meV_per_atom": 26, "magnetic_order": "antiferromagnetic"}, "notes_on_the_results": {"notes": ["Every transition is moved up by 0.98 eV, which makes the least direct gap 2.16 eV, as in HSE06. That is also its band gap, to within 0.02 eV.", "The transition across r²SCAN+U's least direct gap is forbidden or nearly so: its Kane energy 2|p|²/m is under 0.01 eV. No transition at that point up to 3.0 eV higher has a mean Kane energy of 1 eV.", "Some polarisation reaches 1 per μm at 2.28 eV, but from 2.53 to 2.70 eV none does, and only at 2.80 eV do they all. The first polarisation lies at 16° from b and the last at 59° from a, 66° apart. In between, the strongest absorption falls back to 0.07 per μm, at 2.66 eV.", "Up to 9 eV, the mean ε₂, smoothed by 0.1 eV, has peaks of 0.60 at 2.9 eV, 0.34 at 3.6 eV and 3.2 at 5.0 eV.", "The mean index rises by 0.0456 from 656 to 486 nm, for an Abbe number of 20.1, which doesn't count, since the crystal absorbs at or near those wavelengths.", "Sunlight (AM1.5G) offers 11.6 mA/cm² above the band gap of 2.15 eV, of which a film 500 nm thick on a mirror, with no reflection at its front, absorbs 5.7. With only the radiative loss of a perfect absorber with that gap, a film's efficiency would be 9.6%.", "A weaker band lies below the main absorption, and the onset at 1 per μm may be either's.", "The remaining notes are on the crystal's structure and ground state.", "The crystal's structure is within 0.1 Å of space group R3.", "The crystal's relaxation began in space group R3 with 36 atoms in the primitive cell, and didn't keep that symmetry."]}, "run_times": {"this_property": ["HSE06 single point with band energies (72 atoms, 6 k-points, bands at 6 k-points, spin-polarised): 4.0 min on 32 vCPUs (AMD EPYC).", "r²SCAN+U single point with independent-particle optics (72 atoms, 72 k-points, 36-point k-mesh for the optics, 514 bands, k·p interpolation between the k-points, spin-polarised): 6.9 min on 32 vCPUs (AMD EPYC).", "r²SCAN+U single point with independent-particle optics (72 atoms, 72 k-points, 1 k-point for the optics, 149 empty bands, spin-polarised): 85 min on 16 vCPUs (AMD EPYC).", "Together these used 28 vCPU-hours."]}}